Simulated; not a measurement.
{"formula": "Sc2In4O9", "space_group": "P-3c1", "property": "lattice thermal conductivity", "of": {"temperature_K": 300}, "method": {"name": "the phonons' Boltzmann equation with three-phonon, four-phonon and isotope scattering, and wave-like tunnelling between branches, on forces from r²SCAN", "program": "The DFT code, phono3py 4.13 and FourPhonon 1.3, with our own scripts for the force constants", "known_error": "In our test of r²SCAN near 300 K on 44 crystals that are bonded in three dimensions, it lay typically 13% above single crystals' measured values and 50% above polycrystals', and one in ten was off by a factor of 2."}, "notes": ["The crystal is taken as perfectly ordered, and any mixing of its elements on one kind of site, as in a solid solution, would usually lower the conductivity, and greatly if their masses differ widely.", "The conductivity is a mean over directions, for the perfect lattice as it is at 0 K, whether or not that survives to this temperature.", "The force constants were fitted to the forces in 48 randomly displaced supercells, with Born charges found by perturbation theory with r²SCAN.", "The strongest bonds set the cubic forces' share, which says little of a loosely held atom.", "The carriers' medians are weighted by the heat that each mode carries, and that of the free path needn't be the product of the other two. These medians follow whichever modes still carry the heat, so more scattering can raise them.", "Branches are counted from the lowest at each wavevector.", "The phonons' mesh has 147 wavevectors, and a listed mode's share of the heat is that of all its equivalent wavevectors together. The modes nearest Γ also stand for the longer waves that the mesh misses, so their shares, and those of the lowest frequencies, depend on the mesh.", "Tunnelling between branches is in the conductivity, and is left out of the shares of the heat and of the medians.", "The grains' walls are taken to scatter every phonon. The values by axis within one grain have the bulk crystal's tunnelling.", "An element's sites are numbered in the order in which the structure lists them.", "Wavevectors q are in the reciprocal axes of the conventional cell.", "The remaining notes are on the crystal's structure and ground state.", "The gap in r²SCAN is typically 20 to 30% too narrow, by our tests."], "values": {"conductivity_W_per_m_K": 10, "conductivity_by_axis_W_per_m_K": {"a": 10, "b": 10, "c": 10}, "isotopically_pure_conductivity_W_per_m_K": 10, "conductivity_in_100_nm_grains_W_per_m_K": 5.1, "conductivity_by_axis_within_one_100_nm_grain_W_per_m_K": {"a": 5.2, "b": 5.2, "c": 4.9}, "frequency_below_which_heat_is_carried_in_100_nm_grains_cm-1": {"50%": 77, "90%": 171}, "percent_of_heat_by_the_lowest_three_branches_in_100_nm_grains": 51, "lattice_thermal_diffusivity_mm2_per_s": 3.9, "isochoric_heat_capacity_MJ_per_m3_K": 2.64, "heat_carriers": {"median_free_path_nm": 120, "median_speed_km_per_s": 3.2, "median_lifetime_ps": 32, "percent_of_heat_capacity_that_carries_half_the_heat": 0.46}, "frequency_below_which_heat_is_carried_cm-1": {"50%": 64, "90%": 123}, "percent_of_heat_by_frequency_cm-1": {"0 to 40": 14, "40 to 60": 31, "60 to 80": 27, "80 to 100": 15, "100 to 120": 3, "120 to 140": 3, "140 to 160": 2, "160 to 180": 2, "over 180": 4}, "percent_of_heat_by_branch": {"1": 18, "2": 26, "3": 24, "4": 7, "5": 9, "6": 2, "7 to 90": 13}, "modes_that_carry_the_most_heat": [{"branch": 3, "at": "q = (1/7, 0, 0)", "equivalent_wavevectors": 6, "frequency_cm-1": 69, "speed_km_per_s": 6.5, "lifetime_ps": 33, "percent_of_heat": 12.4}, {"branch": 3, "at": "q = (0, 0, 1/3)", "equivalent_wavevectors": 2, "frequency_cm-1": 47, "speed_km_per_s": 5.9, "lifetime_ps": 90, "percent_of_heat": 7.6}, {"branch": 2, "at": "q = (1/7, 0, 0)", "equivalent_wavevectors": 6, "frequency_cm-1": 34, "speed_km_per_s": 3.4, "lifetime_ps": 70, "percent_of_heat": 7.1}, {"branch": 1, "at": "q = (0, 1/7, 1/3)", "equivalent_wavevectors": 6, "frequency_cm-1": 43, "speed_km_per_s": 3.2, "lifetime_ps": 84, "percent_of_heat": 6.2}, {"branch": 2, "at": "q = (0, 1/7, 1/3)", "equivalent_wavevectors": 6, "frequency_cm-1": 45, "speed_km_per_s": 3.4, "lifetime_ps": 60, "percent_of_heat": 5.1}, {"branch": 5, "at": "q = (1/7, 0, 1/3)", "equivalent_wavevectors": 6, "frequency_cm-1": 83, "speed_km_per_s": 6.0, "lifetime_ps": 19, "percent_of_heat": 4.9}, {"branch": 2, "at": "q = (1/7, 0, 1/3)", "equivalent_wavevectors": 6, "frequency_cm-1": 42, "speed_km_per_s": 3.1, "lifetime_ps": 53, "percent_of_heat": 3.8}, {"branch": 1, "at": "q = (1/7, 0, 0)", "equivalent_wavevectors": 6, "frequency_cm-1": 34, "speed_km_per_s": 3.3, "lifetime_ps": 38, "percent_of_heat": 3.6}], "heat_capacity_weighted_anharmonic_linewidth_percent_of_frequency": 1.8, "cubic_forces_at_classical_thermal_displacements_percent_of_harmonic": 16, "four_phonon_percent_of_heat_carrying_phonons_scattering": 4, "tunnelling_percent_of_conductivity": 5}, "structure": {"cell": {"a": 5.441, "c": 14.524}, "sites": [["Sc", "4c", 0, 0, 0.1448], ["In", "4d", "1/3", "2/3", 0.0233], ["In", "4d", "1/3", "2/3", 0.3096], ["O", "6f", 0.2903, 0, 0.25], ["O", "12g", 0.0359, 0.3604, 0.9161]], "relaxed_in": "r²SCAN", "starting_structure": "a calculated one from the Alexandria database"}, "ground_state": {"method": "r²SCAN", "program": "dft", "energy_above_hull_meV_per_atom": 41, "magnetic_order": "none"}, "notes_on_the_results": {"notes": ["The conductivity would be 4% higher without four-phonon scattering, and unchanged in the relaxation-time approximation.", "Our own correction for the longest sound waves, which phono3py's mesh samples poorly, gives 22% of the conductivity.", "Tunnelling isn't calculated again for the mean values without four-phonon scattering, with one isotope of each element and in grains, but is held at 0.53 W/(m K).", "By the fitted force constants, the lowest optical mode at Γ is 76 cm⁻¹, moving the atoms mostly perpendicular to c, with 73% of its kinetic energy on In (67% on In1), 17% on O (16% on O2) and 10% on Sc; and the lowest mode of the waves that double the cell, at A, is 39 cm⁻¹, moving the atoms mostly perpendicular to c, with 67% of its kinetic energy on In (34% on In1 and 34% on In2), 20% on O (13% on O2) and 13% on Sc. Under 40 cm⁻¹ the fit can be off by tens of cm⁻¹, and can hide a weak instability.", "A separate calculation of its harmonic spectrum, by frozen waves, found no imaginary mode at its own wavevectors."]}, "run_times": {"this_property": ["Drawing of randomly displaced supercells: 3 s on 4 vCPUs (AMD EPYC).", "r²SCAN single point, 52 runs: from 10 s (90 atoms, 3 k-points) to 64 s (150 atoms, 2×2×2 k-mesh) on 16 vCPUs (AMD EPYC), summing to 19 min.", "r²SCAN DFPT permittivity and Born charges with their ground state (30 atoms, 36 k-points, further k-points of its own for the field's response): 37 s on 16 vCPUs (AMD EPYC).", "phono3py and FourPhonon, phonon Boltzmann transport with three-phonon scattering and randomly sampled four-phonon processes, after a fit of force constants to given forces (30 atoms, 147 three-phonon q-points): 5.9 min on 16 vCPUs (AMD EPYC).", "Together these used 6.7 vCPU-hours."]}}